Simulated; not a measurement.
{"formula": "CsRb2HTe", "space_group": "P4/mmm", "property": "relaxed structure and formation energy", "method": {"name": "r²SCAN+rVV10", "program": "dft"}, "notes": ["A learned potential took the relaxation's first steps, and DFT finished it. No distortion of lower symmetry was looked for, except any that an order of spins or orbitals brings, so the crystal may be unstable against one.", "The values with spin–orbit coupling rest on a further run, with no atom moved. All the others leave it out.", "The hull is built from a list of measured and predicted phases of these elements, in the same method. Most of those were relaxed by a learned potential and then loosely by DFT, which in a few left the potential's cell as it was.", "The formation energy leaves out zero-point energy, which matters with so much hydrogen.", "The formation energy is relative to bcc Cs, bcc Rb, H₂ molecules and trigonal Te.", "Our list of phases has no other structure of this formula, so none was compared.", "The gap in r²SCAN+rVV10 is typically 20 to 30% too narrow, by our tests.", "With spin–orbit coupling a gap in r²SCAN+rVV10 is usually too narrow, so it needn't be nearer the real one than the gap without."], "values": {"formation_energy_eV_per_atom": -0.86, "energy_above_hull_meV_per_atom": 17, "cohesive_energy_eV_per_atom": 2.32, "band_gap_eV": 2.7, "gap_is_direct": false, "least_direct_gap_eV": 2.92, "density_g_per_cm3": 3.97, "volume_Å3_per_atom": 36.14, "magnetic_order": "none", "formation_energy_with_spin_orbit_eV_per_atom": -0.857, "band_gap_with_spin_orbit_eV": 2.47, "least_direct_gap_with_spin_orbit_eV": 2.68, "dimensions_of_bonding": 3, "is_polar": false, "nearest_neighbours_Å": {"Rb–H": 2.81, "Cs–H": 2.87, "Cs–Te": 3.97}, "neighbours": {"Cs": "2 H at 2.87 Å (180° apart) and 4 Te at 3.97 Å [CsH₂Te₄ octahedron]", "Rb": "2 H at 2.81 Å (180° apart), 4 Rb at 3.97 Å, 4 Cs at 4.01 Å and 4 Te at 4.01 Å [RbH₂Te₄ octahedron]", "H": "4 Rb at 2.81 Å and 2 Cs at 2.87 Å", "Te": "4 Cs at 3.97 Å and 8 Rb at 4.01 Å"}, "lowest_mixture_of_other_formulas": [{"formula": "Rb3HTe", "space_group": "Pm-3m", "share_of_atoms": 0.667, "formation_energy_eV_per_atom": -0.861, "structure_is_from": "Alexandria"}, {"formula": "Cs3HTe", "space_group": "P6_3/mmc", "share_of_atoms": 0.333, "formation_energy_eV_per_atom": -0.909, "structure_is_from": "Alexandria"}], "energy_above_that_mixture_meV_per_atom": 17}, "structure": {"cell": {"a": 5.614, "c": 5.734}, "sites": [["Cs", "1a", 0, 0, 0], ["Rb", "2e", 0, 0.5, 0.5], ["H", "1b", 0, 0, 0.5], ["Te", "1c", 0.5, 0.5, 0]], "relaxed_in": "r²SCAN+rVV10", "before_relaxation": {"source": "a calculated one from the Alexandria database", "space_group": "P4/mmm", "cell": {"a": 5.709, "c": 5.873}, "sites": [["Cs", "1a", 0, 0, 0], ["Rb", "2e", 0, 0.5, 0.5], ["H", "1b", 0, 0, 0.5], ["Te", "1c", 0.5, 0.5, 0]]}}, "notes_on_the_results": {"notes": ["No moments survive from a start with parallel spins.", "The band gap is indirect, from Γ to A. The least direct gap lies at Γ."], "on_the_method": {"known_error": "On compounds with a large volume per atom in our tests, it missed measured formation enthalpies by 0.06 eV per atom and volumes by 1.7% on average. Its competing phases and elements may have used any of our builds. Put on one zero, their energies agreed within 0.13 meV per atom in nine of ten, but about one magnetic run in fifty ended in another state."}}, "run_times": {"relaxation_and_ground_state": ["The learned potential PET-MAD, first guess at the structure, which DFT may not use (5 atoms): 15 s on 4 vCPUs (AMD EPYC).", "r²SCAN+rVV10 single point, 2 runs (5 atoms): 7 s (36 k-points) and 14 s (48 k-points, spin-polarised) on 4 vCPUs (Intel Xeon).", "r²SCAN+rVV10 relaxation, 2 runs (5 atoms): 12 s (48 k-points, 5 steps) and 22 s (200 k-points, 3 steps) on 4 vCPUs (Intel Xeon).", "r²SCAN+rVV10 single point with band energies, 2 runs (5 atoms, 48 k-points): 10 s (bands at 6 k-points) and 12 s (bands at 43 k-points) on 4 vCPUs (Intel Xeon).", "r²SCAN+rVV10+SOC single point with band energies (5 atoms, 36 k-points, bands at 9 k-points): 11 s on 4 vCPUs (Intel Xeon).", "r²SCAN+rVV10+SOC single point with band energies (5 atoms, 36 k-points, with a search for the band edges over many further k-points): 6 s on 16 vCPUs (Intel Xeon).", "Together these used 8.5 vCPU-minutes."]}}